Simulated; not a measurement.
{"formula": "TlEuMo2O8", "space_group": "Pbcn", "property": "electric field gradients and quadrupole couplings", "method": {"name": "r²SCAN", "program": "dft", "known_error": "In our tests on 74 crystals, none a known magnet or with a U, 83 quadrupole couplings lay typically 10% from the measured ones, but small ones can be far off, and in four salts with nearly degenerate d orbitals Fe's Mössbauer splittings were mostly 1.6 to 3 times too large."}, "notes": ["The gradients are for atoms at rest. Vzz is the tensor's principal value of largest size. A coupling is the size of eQVzz/h, for the isotope's tabulated quadrupole moment Q (Stone, IAEA, INDC(NDS)-0833, 2021). A site's number counts its element's sites in the structure's order.", "Spin–orbit coupling is left out, which can move the gradients at and beside Tl and Eu. In our tests it moved some heavy elements' by next to nothing, and Bi's in Bi₂Se₃ by over half.", "We haven't compared a gradient at Tl with measurement, so the known error doesn't cover it.", "The gradients are those of the magnetic state, whose order, uneven filling of the orbitals or slight distortion can give a site a gradient or an asymmetry that the structure's symmetry forbids. Where it makes a site's atoms differ, the largest is given. An NQR line leaves out the hyperfine field of that order, which would split it.", "The remaining notes are on the crystal's structure and ground state.", "r²SCAN puts Eu's filled 4f levels too high, which narrows the gap of a compound of divalent Eu or closes it, and its volume can be 5% too small. It also binds trivalent Eu too weakly, by about 0.6 eV for each Eu atom beyond its usual error, in our test against measurement.", "Beside the open 4f shell of trivalent Ce, Eu or Yb, the gap in r²SCAN usually opens at the 4f levels, and was 4 to 8 times too narrow in our tests on five oxides.", "r²SCAN can choose the wrong magnetic order, or give one to a crystal that really has none."], "caution": "Some of these results are doubtful; see the notes after them.", "structure": {"cell": {"a": 5.148, "b": 18.705, "c": 8.063}, "sites": [["Tl", "4c", 0, 0.2308, 0.25], ["Eu", "4c", 0, 0.9926, 0.25], ["Mo", "8d", 0.0197, 0.4, 0.5195], ["O", "8d", 0.1077, 0.3146, 0.9736], ["O", "8d", 0.224, 0.4003, 0.3439], ["O", "8d", 0.2378, 0.4086, 0.6922], ["O", "8d", 0.2448, 0.4653, 0.005]], "relaxed_in": "r²SCAN", "starting_structure": "a calculated one from the Materials Project"}, "values": {"sites": {"Tl": {"Vzz_1e21_V_per_m2": 5.4, "asymmetry": 0.76}, "Eu": {"Vzz_1e21_V_per_m2": null}, "Mo": {"Vzz_1e21_V_per_m2": -8.68, "asymmetry": 0.34, "isotope": "95Mo", "quadrupole_coupling_size_MHz": 4.62, "highest_NQR_line_MHz": 1.36}, "O1": {"Vzz_1e21_V_per_m2": 0.73, "asymmetry": 0.71, "Vzz_axis": "towards a neighbouring Mo", "isotope": "17O", "quadrupole_coupling_size_MHz": 0.452, "highest_NQR_line_MHz": 0.126}, "O2": {"Vzz_1e21_V_per_m2": 2.36, "asymmetry": 0.83, "Vzz_axis": "at 15° to its shortest bond (to Mo)", "isotope": "17O", "quadrupole_coupling_size_MHz": 1.46, "highest_NQR_line_MHz": 0.397}, "O3": {"Vzz_1e21_V_per_m2": 2.99, "asymmetry": 0.58, "Vzz_axis": "towards a neighbouring Mo", "isotope": "17O", "quadrupole_coupling_size_MHz": 1.85, "highest_NQR_line_MHz": 0.526}, "O4": {"Vzz_1e21_V_per_m2": 3.21, "asymmetry": 0.64, "Vzz_axis": "towards a neighbouring Mo", "isotope": "17O", "quadrupole_coupling_size_MHz": 1.99, "highest_NQR_line_MHz": 0.558}}}, "ground_state": {"method": "r²SCAN", "program": "dft", "energy_above_hull_meV_per_atom": 0, "magnetic_order": "ferromagnetic", "kind_of_order_is_decided_in_this_method": false}, "notes_on_the_results": {"notes": ["In 10²¹ V/m², Vzz comes out as −7.2 (asymmetry 0.61) at Eu. That isn't given as a value, since the f shell isn't half full, and this calculation can't be relied on for which of its orbitals are filled.", "By Löwdin's projections, O2's p orbital along the axis of Vzz holds 1.53 electrons, and the two across it 1.63 each on average; O3's p orbital along the axis of Vzz holds 1.53 electrons, and the two across it 1.65 each on average; O4's p orbital along the axis of Vzz holds 1.55 electrons, and the two across it 1.67 each on average. These counts move charge from anions to cations, so they compare only between sites with like neighbours, and to about 0.03 electron. In our tests an imbalance of under 0.2 electron followed the gradient poorly.", "Where the asymmetry is near 1, Vzz's sign and axis say little.", "The remaining notes are on the crystal's structure and ground state.", "Its Eu has a moment of about 6 μB, which marks it as trivalent, or nearly so. The real trivalent ion has no moment in its ground state, since its orbital moment, which is left out here, cancels its spin. r²SCAN also puts its one empty majority-spin 4f level at or just above the Fermi level, which closes any real gap or makes it far too narrow.", "The magnetic order is undecided, since the lowest states are too close to rank with confidence.", "The ground state's band edges weren't searched for again with spin–orbit coupling, so its gap with that may be too wide."]}, "run_times": {"this_property": ["r²SCAN single point with electric field gradients (48 atoms, 64 k-points, spin-polarised): 2.5 min on 16 vCPUs (AMD EPYC).", "r²SCAN single point (48 atoms, 64 k-points, spin-polarised): 3.0 min on 16 vCPUs (AMD EPYC).", "Together these used 87 vCPU-minutes."]}}